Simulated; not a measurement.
{"formula": "Ag4RhF7", "space_group": "F-43m", "property": "quasiparticle band gap", "method": {"name": "G₀W₀ from r²SCAN with the DFT code's correction for the incomplete basis, without phonons or spin–orbit coupling, but for the values that name the coupling", "program": "The DFT code, with the basis correction from", "known_error": "In our tests on 13 compounds of Ru, Pd, Os, Ir or Pt, G₀W₀ from r²SCAN with the basis correction and the self-energy's diagonal alone missed 8 measured band gaps by 0.1 eV on average (by 13% in the median) and by 0.3 at worst, and was too wide in 5 and too narrow in 3. It lay from 0.12 eV below to 0.54 eV above the 5 measured optical gaps, which excitons can lower, and differed from them by 10% in the median. Spin–orbit coupling was included in those tests. No compound of Rh was in those tests. No compound in those tests contains F, or has a measured gap over 2 eV, so the error may be larger here."}, "notes": ["For the gap with spin–orbit coupling, each band edge is moved as the coupling moves it in r²SCAN.", "Excitons absorb light below this gap: in our calculations on halides by 0.1 eV in a network with a narrow gap, as in PbI₂, and by 0.5 to 2.3 eV where the gap is wide or the complexes are separate, as in NaCl, LiF and Cs₂TiBr₆."], "values": {"band_gap_eV": 2.66, "gap_type": "direct, or nearly so", "valence_top_at": "X", "conduction_bottom_at": "X", "least_direct_gap_eV": 2.66, "numerical_error_eV": 0.25, "quasiparticle_weight_at_valence_top": 0.69, "quasiparticle_weight_at_conduction_bottom": 0.76, "gap_between_the_same_states_in_r²SCAN_eV": 0.7, "gap_between_the_same_states_with_bare_exchange_eV": 11.2, "band_gap_with_spin_orbit_eV": 2.59, "least_direct_gap_with_spin_orbit_eV": 2.59}, "structure": {"cell": {"a": 9.595}, "sites": [["Ag", "16e", 0.3894, 0.3894, 0.3894], ["Rh", "4a", 0, 0, 0], ["F", "4c", 0.25, 0.25, 0.25], ["F", "24f", 0.2072, 0, 0]], "relaxed_in": "r²SCAN", "starting_structure": "a calculated one, made by putting other elements into a structure from the Materials Project or the Crystallography Open Database and relaxing it with the learned potential PET-OMat"}, "ground_state": {"method": "r²SCAN", "program": "dft", "energy_above_hull_meV_per_atom": 108, "band_gap_eV": 0.7, "magnetic_order": "none"}, "notes_on_the_results": {"notes": ["Other k-points, in another valley or along a flat band, lie so near an edge in energy that whether the gap is direct is too close to tell. Taken at face value, the valence band is about as high at W as at X.", "On 64 k-points, with the screening and the empty bands cut off at 100 eV, G₀W₀'s gap is an unconverged 2.10 eV between the final edge states. Extrapolating the mesh, from 27 and 64 points, changes that by 0.00 eV. The DFT code's own correction for the incomplete basis, taken from two further runs on that finer mesh, one without it and one with it and with the program's own choice of bands and screening cutoff, changes it by +0.57 eV. The numerical error is about ±0.25 eV, mostly from the basis. The basis's share of that error isn't measured for this crystal, but is taken as 40% of the correction, and at least 0.25 eV.", "G₀W₀ more than doubles r²SCAN's gap, so it depends more than usual on that start. In our tests on 14 such crystals (with an extrapolated basis), a start from HSE06 gave 0.1 to 1.3 eV more, with a median of 0.45.", "The compact d levels of Ag and Rh converge very slowly with the basis in GW, so where they form a band edge, the gap rests on the DFT code's correction for that basis, and may be off by a few tenths of an eV. Its accuracy isn't established for Rh, where the error may be larger.", "As is usual, this G₀W₀ takes only the self-energy's diagonal, and linearises the quasiparticle equation. The weights Z are from the runs without the basis correction.", "The DFT code gives the quasiparticle levels and their correction for the basis, and our own scripts extrapolate them in k-points and interpolate them onto a denser mesh of k-points."]}, "run_times": {"this_property": ["G₀W₀@r²SCAN quasiparticle energies with their ground state (12 atoms, 3×3×3 k-mesh, 573 bands, 100 eV screening cutoff): 34 s on 4 vCPUs (Intel Xeon).", "G₀W₀@r²SCAN quasiparticle energies with their ground state (12 atoms, 4×4×4 k-mesh, 573 bands, 100 eV screening cutoff): 14 s on 16 vCPUs (Intel Xeon).", "r²SCAN single point with band energies, 2 runs (12 atoms, 5×5×5 k-mesh): 9 s (bands at 3 k-points) and 14 s (bands at 1 k-point) on 4 vCPUs (Intel Xeon).", "G₀W₀@r²SCAN quasiparticle energies without the basis correction, with their ground state (12 atoms, 4×4×4 k-mesh, 573 bands, 100 eV screening cutoff): 87 s on 4 vCPUs (Intel Xeon).", "G₀W₀@r²SCAN quasiparticle energies with the basis correction, with their ground state (12 atoms, 4×4×4 k-mesh, 366 bands, 100 eV screening cutoff): 77 s on 4 vCPUs (Intel Xeon).", "r²SCAN+SOC single point with band energies (12 atoms, 4×4×4 k-mesh, with a search for the band edges over many further k-points): 16 s on 16 vCPUs (Intel Xeon).", "Together these used 23 vCPU-minutes."]}}